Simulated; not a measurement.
{"step": "CH2* → CH* + H*", "face": "Ni(111)", "about": "Part of a network of reactions for the thermal atomic layer deposition of Ni on itself. The slab was cut from the crystal at rev-vdW-DF2's lattice (a = 3.497 Å), and is 6.1 Å thick, with its lowest 50% of atoms held. It's a magnet in rev-vdW-DF2, with up to 0.7 μB on an atom, and the learned potentials that proposed its structures take no spin. In rev-vdW-DF2's tests of this slab with Cl, CO and an adatom, a finer k-mesh than the energies' moved an energy of adsorption by up to 0.01 eV (0.8%), a wider cell (where the site was the same) by 0.007 eV (0.4%), and more held layers by 0.01 eV (0.6%), where the percentages are of those energies' mean size. r²SCAN+rVV10 makes the clean slab a stronger magnet than rev-vdW-DF2 does (0.81 μB an atom against 0.65), and can stand apart on it: counted from CH₄ and H₂, it puts a C atom 0.48 eV higher, against at most 0.13 on the pure metals without spin.", "method": "Plane-wave PAW DFT in our DFT code. rev-vdW-DF2 made the structures and vibrations, from starts that learned potentials proposed, and r²SCAN+rVV10, optB88-vdW and RPBE are single points on those structures. optB88-vdW is close kin to rev-vdW-DF2, so their agreement shows little, and RPBE has no dispersion, so it binds large fragments too weakly. A star marks what is adsorbed. Each fragment is alone in its cell on a clean face, where a film that grows is crowded and rough. Energies are electronic, with no zero-point energy unless they say so. The slab is Ni64, with its lowest 32 atoms held, in a cell of 0.85 nm² by 22.5 Å, with a dipole correction. Its k-mesh is 2×2 shifted for structures and 3×3 shifted for energies, which are extrapolated from a Gaussian smearing of 0.2 eV. Each energy had a search for lower electronic states. rev-vdW-DF2's also tested for a magnet, and the other methods have spin only where it found one. Wavenumbers are with the slab held still, so by the reduced mass the stretch of a bond to one of its atoms is too low, by up to about half where that atom is much the lighter. Reactants and products are each at their lowest found, and apart, from runs that aren't among those timed here. Atoms count as bonded within 1.22 times the sum of their covalent radii plus 0.1 Å, and hollows of different stacking aren't told apart.", "search": "The learned potential PET-MAD began 18 scans and 40 guesses with the bonds half made, and refined the lowest, which it also tried at 24 other places. Another learned potential climbed from 32 copies of the lowest tops. DFT tried 2 of the lowest paths, and a lower one may exist. Moves between sites and conformers are taken to be faster than the step. One calculator jumped between all these structures, which is the likely cause of any warning on its trajectory's energy.", "known_errors": ["Against 15 barriers of small molecules on Ru, Rh, Ir and NiAl, derived from measurements (three are those of functionals that match molecular beams, one of them RPBE), the mean absolute error was 0.41 eV (46% of the mean size) in rev-vdW-DF2, 0.50 (55%) in r²SCAN+rVV10, 0.35 (39%) in optB88-vdW and 0.16 (18%) in RPBE. On average rev-vdW-DF2 put the 7 from the gas 0.56 eV (77%) too low, the 5 splittings on the surface 0.29 eV (31%) too low and the 3 recombinations 0.28 eV (22%) too high. In rev-vdW-DF2, 29 differences between them of over 0.2 eV (0.87 on average) were 58% off, and 86% had the right sign. So rev-vdW-DF2 missed our pass mark (0.2 eV and 25%, with differences under 50% off and 85% right in sign). RPBE met it. Trends between faces are barely tested. No measured case had a halogen, a precursor or a large ligand, or was on Mo or a silicide.", "A random 162 steps were searched again on PET-MAD alone, about three times as hard and from another seed. In rev-vdW-DF2 its top was over 0.1 eV lower (about 14% of a typical barrier) in 24, and that much higher in 11. Only 10 of the lower ones were converged saddles that lead to the products, and those were at most 0.5 eV lower.", "As a test of the program alone, VASP made r²SCAN+rVV10 single points on the same structures for 1099 steps of smaller fragments without spin. Its barriers differed from our DFT code's by a mean 0.004 eV (0.6% of their mean size), and by at most 0.03."], "outcome": "The top is a saddle that was converged on DFT's forces, with a negative curvature along its mode. DFT relaxations from its two sides gave the structures before and after it. Those could stop at 0.05 eV/Å, so either may be a shelf and no true minimum.", "top_above_the_reactants_eV": {"rev-vdW-DF2": 0.29, "r²SCAN+rVV10": 0.35, "optB88-vdW": 0.31, "RPBE": 0.32, "range": "0.06 eV, 19% of their mean size (0.06 eV without RPBE)"}, "reaction_energy_eV": {"rev-vdW-DF2": -0.38, "r²SCAN+rVV10": -0.29, "optB88-vdW": -0.36, "RPBE": -0.33, "range": "0.09 eV, 26% of their mean size (0.09 eV without RPBE)", "signs": "agree"}, "rates": {"about": "By transition-state theory, at kT/h over the highest in free energy of the top and the two sides, with no tunnelling, diffusion or count of equivalent paths. Where two fragments meet, a constant is per site, and is to be multiplied by both coverages. The adsorbate's atoms vibrate harmonically on a rigid slab, with imaginary modes and those under 50 cm⁻¹ raised to that, which understates the entropy of what is loosely bound.", "°C": [200, 300, 400], "forward": {"rev-vdW-DF2_zero_point_change_to_the_top_eV": -0.08, "rev-vdW-DF2_prefactor_over_the_top_at_300_°C_per_s": "9.6e+12", "log10_rate_constant_per_s": {"rev-vdW-DF2": [10.8, 11.2, 11.5], "r²SCAN+rVV10": [10.0, 10.6, 11.0], "optB88-vdW": [10.5, 10.9, 11.3], "RPBE": [10.4, 10.9, 11.3], "range": [0.8, 0.6, 0.5], "range_without_RPBE": [0.8, 0.6, 0.5]}}, "backward": {"rev-vdW-DF2_zero_point_change_to_the_top_eV": -0.03, "rev-vdW-DF2_prefactor_over_the_top_at_300_°C_per_s": "2.0e+13", "log10_rate_constant_per_s": {"rev-vdW-DF2": [6.5, 7.7, 8.6], "r²SCAN+rVV10": [6.6, 7.9, 8.7], "optB88-vdW": [6.3, 7.6, 8.5], "RPBE": [6.6, 7.9, 8.7], "range": [0.3, 0.3, 0.2], "range_without_RPBE": [0.3, 0.3, 0.2]}}}, "in_rev-vdW-DF2": {"apart": {"CH2*": "C to 3 Ni; H to 1 Ni", "CH*": "C to 3 Ni", "H*": "H to 3 Ni"}, "along_the_path": {"before": {"eV_against_the_top_on_the_structures_mesh": -0.28, "parting_C1–H3_Å": 1.17, "bonded": "C to 3 Ni; H to 1 Ni"}, "top": {"eV_against_the_top_on_the_structures_mesh": 0.0, "parting_C1–H3_Å": 1.67, "bonded": "C to 3 Ni; H to 1 Ni"}, "after": {"eV_against_the_top_on_the_structures_mesh": -0.66, "parting_C1–H3_Å": 2.95, "bonded": "C to 3 Ni; H to 3 Ni"}}, "at_the_top": {"bonds_to_the_slab_Å": {"C1–Ni(s)": [1.85, 1.86, 1.87], "H3–Ni(s)": [1.48]}, "own_bonds_Å": {"C1–H2": 1.1}, "bader_charge_e": -0.4, "bader_charges_e": {"C1": -0.45, "H2": 0.09, "H3": -0.03}, "work_function_eV": {"clean": 5.33, "with_it": 5.07}, "d_band_centre_of_the_bonded_atoms_when_clean_eV": -1.46, "moment_of_the_cell_μB": {"clean": 41.45, "with_it": 40.04}, "largest_move_of_a_slab_atom_Å": 0.11, "wavenumbers_cm-1": "733i 208 397 421 606 656 928 1924 3007", "structure_Å": "C1 0.00 0.00 1.25; H2 0.00 0.21 2.33; H3 0.06 -1.64 1.57; Ni(s) 0.00 -1.45 0.10; Ni(s) -1.25 0.74 0.08; Ni(s) 1.24 0.75 0.08"}}, "run_times": ["a search for a fragment's poses with the learned potential PET-MAD (67 atoms): 92 s on 16 vCPUs (AMD EPYC).", "a search for a step's saddles with the learned potential PET-MAD (67 atoms): 456 s on 16 vCPUs (AMD EPYC).", "rev-vdW-DF2 search for a saddle and its ends in our DFT code, with the learned potential PET-MAD choosing the steps, 2 runs (67 atoms): 529 to 1,216 s each on 16 vCPUs (AMD EPYC, Intel Xeon).", "rev-vdW-DF2 relaxation of a slab in our DFT code (64 atoms): 78 s on 16 vCPUs (AMD EPYC).", "rev-vdW-DF2 single point on a slab in our DFT code, with a search for lower electronic states, 3 runs (64 to 67 atoms): 145 to 206 s each on 16 vCPUs (AMD EPYC, Intel Xeon).", "r²SCAN+rVV10 single point on a slab in our DFT code, with a search for lower electronic states, 2 runs (64 to 67 atoms): 456 to 550 s each on 16 vCPUs (AMD EPYC, Intel Xeon).", "optB88-vdW single point on a slab in our DFT code, with a search for lower electronic states, 2 runs (64 to 67 atoms): 158 to 309 s each on 16 vCPUs (AMD EPYC, Intel Xeon).", "RPBE single point on a slab in our DFT code, with a search for lower electronic states, 2 runs (64 to 67 atoms): 316 to 394 s each on 16 vCPUs (Intel Xeon).", "searches for saddles and their ends with a learned potential, and not DFT (67 atoms): 15 s on one shared H100.", "rev-vdW-DF2 force constants of an adsorbate by finite differences in our DFT code (67 atoms): 1,244 s on 16 vCPUs (Intel Xeon)."]}